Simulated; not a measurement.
{"formula": "Ag4CdGe2S7", "space_group": "Cc", "property": "Seebeck coefficient against doping and temperature", "of": {"carriers": "electrons"}, "method": {"name": "Boltzmann equation at a constant relaxation time, on HSE06's bands with spin–orbit coupling, as our own script fitted them to its levels and r²SCAN's", "program": "The DFT code and BoltzTraP2 26.3.1", "known_error": "In our only tests with gaps over 1 eV in r²SCAN, on three oxides and TiCoSb, whose gaps reach 2.2 eV, it fell short of all 14 measured coefficients, typically by a third. Our checks add no k-points between the lines that a note describes, so a value can occasionally be off by several times what they show, above all where many bands cross near an edge, as in a supercell."}, "notes": ["Each mass is that of one parabolic band with as many electrons and the same conductivity or Seebeck coefficient.", "The values without an axis are for grains of all orientations side by side. In so low a symmetry the axes are the conductivity's principal ones, which are found anew at each doping and temperature.", "While one sign of carrier conducts, the coefficient depends on how the relaxation time changes with energy, and not on its length. The second set of values has scattering in proportion to the density of states, which in doped crystals missed measurements by more, nearly always falling short, and sometimes had the wrong sign.", "The highest power factor is sought among the dopings of 10¹⁷ to 10²¹ per cm³ that give the coefficient the carriers' own sign, and leave the Fermi level within 0.5 eV of the gap.", "Doping only moves the Fermi level in the static crystal's bands, which is crude at 10²¹ per cm³. Phonon drag and polarons are left out, and whether the crystal can be so doped or so heated isn't calculated.", "The remaining notes are on the crystal's structure and ground state.", "r²SCAN puts Cu's and Ag's filled d levels too high, so such a compound's gap is typically 0.6 to 1.1 eV too narrow, and can close."], "caution": "Some of these results are doubtful; see the notes after them.", "structure": {"cell": {"a": 17.568, "b": 6.834, "c": 10.588, "beta": 93.36}, "sites": [["Ag", "4a", 0, 0.1178, 0], ["Ag", "4a", 0.0683, 0.2998, 0.3547], ["Ag", "4a", 0.2182, 0.3148, 0.0744], ["Ag", "4a", 0.2752, 0.1703, 0.4543], ["Cd", "4a", 0.4275, 0.1697, 0.1657], ["Ge", "4a", 0.138, 0.1799, 0.711], ["Ge", "4a", 0.349, 0.3279, 0.7849], ["S", "4a", 0.046, 0.3245, 0.8143], ["S", "4a", 0.1098, 0.1252, 0.1656], ["S", "4a", 0.1636, 0.3421, 0.5412], ["S", "4a", 0.2445, 0.1722, 0.8571], ["S", "4a", 0.3185, 0.3591, 0.2557], ["S", "4a", 0.3895, 0.1852, 0.6127], ["S", "4a", 0.4398, 0.2917, 0.9379]], "relaxed_in": "r²SCAN", "starting_structure": "a calculated one from the Materials Project"}, "values": {"net_doping_per_cm3": [1e+18, 1e+19, 1e+20, 1e+21], "seebeck_coefficient_microvolt_per_K": {"300 K": [-285, -116, -30, null], "600 K": [-378, -192, -60, null], "900 K": [-434, -242, -89, null]}, "seebeck_coefficient_with_scattering_by_density_of_states_microvolt_per_K": {"300 K": [-238, -76, -7, null], "600 K": [-323, -140, -19, null], "900 K": [-374, -184, -35, null]}, "seebeck_coefficient_by_axis_microvolt_per_K": {"best conducting": {"300 K": [-284, -115, -30, null], "600 K": [-378, -192, -61, null], "900 K": [-435, -244, -91, null]}, "second": {"300 K": [-285, -116, -29, null], "600 K": [-378, -192, -59, null], "900 K": [-434, -242, -88, null]}, "third": {"300 K": [-286, -116, -29, null], "600 K": [-377, -190, -58, null], "900 K": [-432, -240, -86, null]}}, "conductivity_over_relaxation_time_1e18_per_ohm_m_s": {"300 K": [0.14, 1.3, 10, null], "600 K": [0.13, 1.2, 9.6, null], "900 K": [0.12, 1.1, 9.1, null]}, "conductivity_over_relaxation_time_by_axis_1e18_per_ohm_m_s": {"best conducting": {"300 K": [0.16, 1.5, 12, null], "600 K": [0.15, 1.4, 12, null], "900 K": [0.14, 1.3, 11, null]}, "second": {"300 K": [0.13, 1.2, 9.4, null], "600 K": [0.12, 1.1, 9.0, null], "900 K": [0.11, 1.1, 8.6, null]}, "third": {"300 K": [0.12, 1.2, 8.6, null], "600 K": [0.11, 1.1, 8.3, null], "900 K": [0.1, 1.0, 7.9, null]}}, "undoped_seebeck_coefficient_microvolt_per_K": {"900 K": -925}, "undoped_seebeck_coefficient_with_scattering_by_density_of_states_microvolt_per_K": {"900 K": -997}, "undoped_seebeck_coefficient_by_axis_microvolt_per_K": {"best conducting": {"900 K": -962}, "second": {"900 K": -915}, "third": {"900 K": -888}}, "undoped_conductivity_over_relaxation_time_1e18_per_ohm_m_s": {"900 K": 8.6e-05}, "undoped_conductivity_over_relaxation_time_by_axis_1e18_per_ohm_m_s": {"best conducting": {"900 K": 9.9e-05}, "second": {"900 K": 8.1e-05}, "third": {"900 K": 7.8e-05}}, "undoped_carriers_of_each_sign_per_cm3": {"900 K": 700000000000000.0}, "fermi_level_above_the_conduction_band_bottom_eV": {"300 K": [-0.02, 0.07, 0.33, null], "600 K": [-0.1, 0.04, 0.32, null], "900 K": [-0.2, 0.0, 0.3, null]}, "conductivity_mass_in_electron_masses": {"300 K": [0.21, 0.22, 0.28, null], "600 K": [0.22, 0.23, 0.29, null], "900 K": [0.24, 0.25, 0.31, null]}, "seebeck_mass_in_electron_masses": {"300 K": [0.19, 0.2, 0.21, null], "600 K": [0.2, 0.21, 0.22, null], "900 K": [0.21, 0.21, 0.22, null]}, "highest_power_factor_over_relaxation_time_1e10_W_per_m_K2_s": {"300 K": 1.7, "600 K": 4.8, "900 K": 8.3}, "doping_at_that_power_factor_per_cm3": {"300 K": 7e+18, "600 K": 2e+19, "900 K": 4e+19}, "seebeck_coefficient_at_that_power_factor_microvolt_per_K": {"300 K": -134, "600 K": -134, "900 K": -144}, "gap_of_these_bands_eV": 1.85}, "ground_state": {"method": "r²SCAN", "program": "dft", "energy_above_hull_meV_per_atom": 4, "magnetic_order": "none"}, "notes_on_the_results": {"notes": ["The bands are r²SCAN's, corrected by a fit to HSE06's own levels at 34 k-points. Near the edges the fit misses a point that is left out of it by about 3 meV, on average.", "The bands have a gap of 1.85 eV, against a gap of 1.15 eV in r²SCAN with spin–orbit coupling.", "Within 0.3 eV of their bottom, the conduction bands have minima at Γ (one valley).", "The sums count the calculated bands' states within 1.2 eV of the band edges, with BoltzTraP2's limit on the Fermi function's argument (fd._FD_XMAX) set to 60. For the second set, our script finds the mean squared velocity at each energy in bins of 0.005 meV, on up to eight randomly shifted k-meshes.", "BoltzTraP2 interpolated the bands from 330 k-points that symmetry leaves distinct, and misses further points near the edges by about 2 meV. The crystal's lattice planes lie up to 10.6 Å apart, so each k-point near a band edge was put on a line of 12 across the zone, at right angles to those planes. As a check, the sums were repeated with lines of half as many, and with a Fourier series that is smoother from one line to the next, each time with other random shifts. That changes the given tables of Seebeck coefficients and conductivities by 3% or less, with a coefficient's size taken as at least 86 μV/K and at most 500.", "The undoped values hang on the gap, and the coefficient above all on the assumption that electrons and holes have the same relaxation time. At 900 K they hold only for a perfect crystal, since a real one's defects can outnumber so few carriers. At 300 and 600 K so few carriers cross the gap that they aren't given.", "A null Seebeck coefficient at one doping is where the Fermi level would lie over 0.5 eV beyond the gap, which wasn't calculated."]}, "run_times": {"this_property": ["r²SCAN+SOC single point with band energies, 7 runs (28 atoms, 24 k-points): from 47 s (bands at 5 k-points) to 3.0 min (bands at 48 k-points) on 16 vCPUs (AMD EPYC), summing to 11 min.", "Gaussian-process model of a hybrid's correction to the bands, 3 runs: 1 to 2 s each on 4 vCPUs, summing to 5 s.", "HSE06+SOC single point with band energies, 5 runs (28 atoms, 9 k-points, bands at 6 k-points, light settings): 4.8 to 5.8 min each on 32 vCPUs (AMD EPYC), summing to 26 min.", "r²SCAN+SOC single point with band energies, 5 runs (28 atoms, 24 k-points): from 3.3 min (bands at 47 k-points) to 20 min (bands at 48 k-points) on 16 vCPUs (Intel Xeon), summing to 42 min.", "BoltzTraP2, band interpolation and Boltzmann transport, 3 runs (28 atoms, 30 bands): from 20 s (330 irreducible k-points) to 24 s (207 irreducible k-points) on 4 vCPUs (AMD EPYC), summing to 67 s.", "BoltzTraP2, band interpolation and search for valleys (28 atoms, 30 bands, 100 irreducible k-points): 3 s on 4 vCPUs (AMD EPYC).", "Together these used 28 vCPU-hours."]}}